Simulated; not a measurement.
{"formula": "CdGeBi2", "space_group": "I-42d", "property": "optical response and colour of a metal", "method": {"name": "r²SCAN+rVV10", "program": "dft", "known_error": "In our tests on 21 metals, its reflectance near 633 nm missed the measured one by 4 percentage points in the median, but by 19 to 28 in copper, TiN and AuAl₂, and in an earlier test by 38 in VN."}, "notes": ["The spectrum is that of independent particles, without local fields or spin–orbit coupling. The free electrons' damping isn't calculated, but taken as 0.1 eV. The transitions between bands are smeared by 0.1 eV, and their lifetimes, which would smooth peaks and dips, are left out.", "A reflectance is a flat surface's at normal incidence, and the colour is that of its mirror reflection in daylight. They and ε are means over polarisations. The film is free-standing and has that mean ε, and the sunlight is AM1.5G. The sphere is far smaller than the wavelength, and a value for a range is a mean over photon energy. The dip is the lowest clear local minimum from 390 to 750 nm, and its place is only rough."], "caution": "Some of these results are doubtful; see the notes after them.", "values": {"unscreened_plasma_energy_of_free_electrons_eV": null, "polarisation_of_plasmon_and_onset": "none, as they are those of the mean ε", "lowest_plasmon_eV": null, "interband_onset_eV": null, "reflectance_percent": {"450 nm": 41, "550 nm": 45, "633 nm": 40, "650 nm": 40}, "permittivity_at_633_nm": {"ε1": 9.6, "ε2": 12}, "dip_in_reflectance": {"wavelength_nm": 720, "reflectance_percent": 39}, "interband_ε2": {"0.5 eV": 12, "0.75 eV": 28, "1 eV": 27, "1.25 eV": 20, "1.5 eV": 15, "2 eV": 12, "3 eV": 14, "5 eV": 7.5}, "colour_CIELAB": {"L*": 72, "a*": -6, "b*": 1, "C*": 6}, "sunlight_absorbed_by_an_opaque_piece_percent": 54, "daylight_through_a_10_nm_film_percent": 28, "width_of_hyperbolic_range_eV": 0.0, "absorption_of_a_small_sphere_in_water_um2_per_um3": {"400 to 700 nm": 12, "700 to 1350 nm": 6.0}, "mean_interband_ε2_from_800_to_2500_nm": 22}, "structure": {"cell": {"a": 6.588, "c": 12.605}, "sites": [["Cd", "4a", 0, 0, 0], ["Ge", "4b", 0, 0, 0.5], ["Bi", "8d", 0.2674, 0.25, 0.125]], "relaxed_in": "r²SCAN+rVV10", "starting_structure": "a calculated one from the Alexandria database"}, "ground_state": {"method": "r²SCAN+rVV10", "program": "dft", "energy_above_hull_meV_per_atom": 167, "magnetic_order": "none"}, "notes_on_the_results": {"notes": ["In this method it is a semimetal, whose few free carriers depend on how the Fermi level is smeared. Their plasma energy comes out about 1.1 eV, which is too rough to count as a value, and the plasmon gets none either.", "Up to 8 eV, the mean ε₂ of the transitions between bands has local peaks of 30 at 0.9 eV and 18 at 2.4 eV. It is already over 1 at 0.3 eV, the lowest energy that is looked at, so no onset is given.", "The absorption of a small sphere of it in water has no strong, clear peak between 0.5 and 5 eV, but rises to 68 μm² per μm³ by 5 eV. The sphere's plasmon needs ε₁ near −3.5 and a small ε₂.", "From 3.43 eV to 3.62 eV, ε₁ is negative for one polarisation and positive for another, and that is the widest of several such stretches. But to count as hyperbolic it has to be larger in size than ε₂ in both, and no such range is 0.05 eV wide. Within that stretch it comes nearest at 3.52 eV, where ε is 1.4 + 16i across c and −0.59 + 12i along c.", "The remaining notes are on the crystal's structure and ground state.", "Spin–orbit coupling takes the ground state's density of states at the Fermi level from 0.07 to 0.15 per eV per atom."]}, "run_times": {"this_property": ["r²SCAN+rVV10 single point with independent-particle optics (8 atoms, 245 k-points, 138 bands, k·p interpolation between the k-points): 78 s on 4 vCPUs (AMD EPYC)."]}}